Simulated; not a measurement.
{"series": "Ti(CH3C(CH2)CH3)F3* → TiF3* + CH3C(CH2)CH3*, on the clean faces of conductors", "what_changes": "the face", "about": "These values are gathered from the members' own records, and the series may have further members that aren't given here. A pair of members is compared in the methods that have both. The methods disagree on it if two put it in opposite orders, each by more than any stated margin, and it's otherwise too close to tell if one is within that margin. Signs are counted likewise. A percentage is null where the mean size is within the margin. Agreement between methods doesn't show that they're right.", "quantities": [{"quantity": "the reaction's energy, in eV", "methods_and_checks": ["Plane-wave PAW DFT. rev-vdW-DF2 made the structures and vibrations, from starts that learned potentials proposed, and r²SCAN+rVV10, optB88-vdW and RPBE are single points on those structures. optB88-vdW is close kin to rev-vdW-DF2, so their agreement shows little, and RPBE has no dispersion, so it binds large fragments too weakly. A star marks what is adsorbed. Each fragment is alone in its cell on a clean face, where a film that grows is crowded and rough. Energies are electronic, with no zero-point energy unless they say so. Against 9 binding energies of H, O and small molecules on Ru, Rh and Ir, derived from measurements, the mean absolute error was 0.33 eV (29% of the mean size) in rev-vdW-DF2, 0.49 (43%) in r²SCAN+rVV10, 0.33 (29%) in optB88-vdW and 0.29 (25%) in RPBE. In rev-vdW-DF2, all of them were too strong. RPBE's error is mostly that of NH₃ and two alkanes, which it binds too weakly or not at all. In rev-vdW-DF2, 7 differences between them of over 0.2 eV (0.61 on average) were 25% off, and 100% had the right sign. So rev-vdW-DF2 missed our pass mark (0.2 eV and 25%, with differences under 50% off and 85% right in sign). Trends between faces are barely tested. No measured case had a halogen, a precursor or a large ligand, or was on Mo or a compound. In all 26 whole reactions that were checked against tabulated enthalpies (of metal halides, carbonyls and RuO₄), all four methods put the way from the gaseous precursor to the film too far uphill, by a mean 1.6 to 1.9 eV a molecule (47% to 57% of the mean size). Their spread doesn't show this error, and how it's shared among the steps is unknown."], "members": [{"member": "Al₃Ti(110)", "note": "TiF3* has a moment in r²SCAN+rVV10 that differs from rev-vdW-DF2's by over 2 μB, so that energy may include the slab's own magnetism.", "rev-vdW-DF2": 0.45, "r²SCAN+rVV10": 0.4, "optB88-vdW": 0.45, "RPBE": 0.06}, {"member": "γ-TiAl(110)", "note": "TiF3* has a moment, but r²SCAN+rVV10 would make the whole slab a magnet. So that method ran without spin, and its energy includes rev-vdW-DF2's change with spin, of -0.01 eV. TiF3* has a moment in RPBE that differs from rev-vdW-DF2's by over 2 μB, so that energy may include the slab's own magnetism.", "rev-vdW-DF2": 0.3, "r²SCAN+rVV10": 0.46, "optB88-vdW": 0.32, "RPBE": 0.11}]}, {"quantity": "the barrier, as the rise from the reactants to the highest of them, the top and the products, in eV"}]}